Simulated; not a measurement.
{"formula": "MgZnSe2", "space_group": "R3m", "property": "point defect", "of": {"defect": "N on Se's site", "site": ["Se", "3a", 0, 0, 0.6216]}, "method": {"name": "r²SCAN+rVV10 supercell at one k-point, searched from several starting structures in PBEsol, corrected for its size, and set against HSE06's band edges", "program": "VASP 6.6.1, with our DFT code for the band edges and the permittivity, and pydefect 0.10.1 for the correction", "known_error": "Twenty-four acceptors' levels were 0.26 eV from measured ones on average, and mostly too deep, and localised holes were up to 0.8 eV too deep; formation energies were 0.5 eV off for Schottky and Frenkel pairs, nearly all in halides, and a like calculation of neutral oxygen vacancies was 0.8 eV off."}, "notes": ["Charges from +3 to −1 were calculated, in a supercell of 48 atoms whose images lie 10.8 Å apart. There, at one mean-value k-point, away from Γ, VASP relaxed 17 defect structures with PBEsol, and then, with r²SCAN+rVV10, the best at each charge that the defect held. A relaxation stops, often at its first step in the second functional, once it is predicted to gain under 4 meV more in the first or 8 meV in the second, and that gain is counted. One that runs out of steps may have up to 50 meV left. The size correction (after Kumagai and Oba) uses a static permittivity of 7.7 to 8.2 by axis. Of two sites it is on the one that is lowest at a charge of −1, by 0.64 eV in PBEsol. Its other charges were started only there, and on another site its levels may differ.", "N₂ is taken as no richer than at 1000 K and 1 bar, and all else is at 0 K.", "The remaining notes are on the crystal's structure and ground state.", "The gap in r²SCAN+rVV10 is typically 20 to 30% too narrow, by our tests."], "caution": "Some of these results are doubtful; see the notes after them.", "structure": {"cell": {"a": 4.084, "c": 20.106}, "sites": [["Mg", "3a", 0, 0, 0], ["Zn", "3a", 0, 0, 0.5001], ["Se", "3a", 0, 0, 0.1279], ["Se", "3a", 0, 0, 0.6216]], "relaxed_in": "r²SCAN+rVV10", "starting_structure": "a calculated one from the Alexandria database"}, "values": {"host_band_gap_eV": 2.77, "stable_charges": [0, -1], "further_charges_may_be_stable": true, "transition_levels": [{"charges": "0/-1", "above_valence_band_eV": 0.55, "below_conduction_band_eV": 2.22, "kind": "hole localised at the defect"}], "formation_energy_with_fermi_level_at_valence_band_top_eV": {"+1": 3.08, "0": 2.27, "-1": 2.82}, "formation_energy_with_fermi_level_in_mid_gap_eV": 1.44, "growth_for_these_energies": {"favours_the_defect": "most", "chemical_potentials_from_elements_at_0_K_eV": {"N": -1.03, "Se": -1.66}, "in_equilibrium_with": ["the phases into which the crystal would decompose, in its place", "N₂ gas at 1000 K and 1 bar", "elemental Zn", "solid ZnSe from the Materials Project"]}, "unpaired_electrons": {"0": 1, "-1": 0}, "capture_of_a_carrier": {"charge_before": 0, "captures": "electron", "zero_phonon_line_eV": 2.22, "relaxation_energy_eV": 0.6, "mean_phonon_energy_meV": 17, "huang_rhys_factor": 35.4, "classical_barrier_to_nonradiative_capture_eV": 1.08, "emission_peak_if_radiative_eV": 1.61, "emission_width_at_300_K_eV": 0.42}}, "ground_state": {"method": "r²SCAN+rVV10", "program": "our DFT code", "energy_above_hull_meV_per_atom": 32, "magnetic_order": "none"}, "notes_on_the_results": {"notes": ["Aligned by the mean electrostatic potential, HSE06's valence-band top lies 0.33 eV below r²SCAN+rVV10's, and its conduction-band bottom 0.21 eV above r²SCAN+rVV10's, whose gap is 2.23 eV with the supercell's settings. Unless it is said below, a deep level stays put while those edges move, so its depth changes by that edge's shift.", "At the level (0/−1) the hole is localised on a single Se (one with 1 Mg and 3 Zn neighbours). Its energy is taken from the orbital that it empties, in the distorted cell with that orbital filled, since r²SCAN would spread it out, and moves with the valence-band top from r²SCAN to HSE06. It isn't known whether the defect can turn positive, since no starting structure put a second hole into the first one's distortion.", "At a charge of −1, it has 1 Zn at 1.94 Å and 3 Mg at 2.01 Å, where Se had 1 Zn at 2.44 Å and 3 Mg at 2.53 Å. At a charge of 0 the defect has the localised hole. 54% of its orbital is on one Se, with 14% in all on two more Se nearby. The first Se's 3 bonds to Zn, of 2.48 to 2.61 Å, lengthen by between 0.02 and 0.81 Å, and its bond to Mg, of 2.59 Å, lengthens by 0.02 Å. The Se moves 0.45 Å relative to those neighbours.", "These energies put the crystal 32 meV per atom above its competing phases of other formulas, so it is taken as level with them, which narrows the chemical potentials' range or fixes them.", "At a charge of 0 the defect can capture an electron from the conduction-band bottom, which frees 2.22 eV. The atoms then move, by 5.4 amu^½ Å in mass-weighted distance, and give 0.60 eV to phonons, so the emission peaks at 1.61 eV. Of that relaxation, 0.13 eV is the correction for the cell's size, mostly for the ions' polarisation beyond it. The motion and its forces are only those within the cell. By the forces that set off that motion, the phonons' mean energy is 17 meV, and so the Huang–Rhys factor is 35. That makes the band 0.24 eV wide at half its height in the cold, and 0.42 eV at 300 K. The two states' parabolas cross 1.1 eV up, which is the classical barrier to capture without light. Any error in HSE06's gap passes into these energies. Stiff modes rule the phonons' mean energy, so the Huang–Rhys factor is a lower bound. In our tests in GaN, this method's emission peaks were 0.15 to 0.9 eV too low.", "Only the nearest neighbours are listed, so longer bonds may be left out. HSE06 often makes so wide a gap too narrow, by a few tenths of an eV or, in the widest, by over 2 eV, so levels may lie further from one edge or both than is given, and one just inside the true gap may be missed. The edges' error also passes into the formation energies of charged states, and of those with a shallow or localised carrier.", "The remaining notes are on the crystal's structure and ground state.", "Another structure of this formula, one from Alexandria in space group Pna2_1, lies 8 meV per atom below the crystal."]}, "run_times": {"this_property": ["Our DFT code, r²SCAN single point, 2 runs (4 atoms): 5 s (108 k-points) and 8 s (500 k-points) on 4 vCPUs (AMD EPYC).", "Our DFT code, r²SCAN single point with band energies, 2 runs (4 atoms, 108 k-points): 4 s (bands at 3 k-points) and 6 s (bands at 68 k-points) on 4 vCPUs (AMD EPYC).", "Our DFT code, HSE06 single point (4 atoms, 108 k-points): 12 s on 16 vCPUs (AMD EPYC).", "Our DFT code, r²SCAN single point with band energies (4 atoms, 196 k-points, bands at 4 k-points): 4 s on 4 vCPUs (AMD EPYC).", "Our DFT code, r²SCAN DFPT Γ-point phonons, permittivity and Born charges with their ground state (4 atoms, 196 k-points, further k-points of its own for the field's response): 30 s on 4 vCPUs (AMD EPYC).", "pydefect, finite-size charge corrections, 26 runs: 2 to 3 s each on 4 vCPUs, summing to 59 s.", "Its runs, timed or not, include those on the perfect crystal, and any on an element, but not those behind its hull of competing phases."]}}